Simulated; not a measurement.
{"formula": "NbNiIrAl", "space_group": "I-4m2", "property": "orbital make-up of the electronic states", "method": {"name": "r²SCAN, with Löwdin's projections of the states", "program": "our DFT code", "known_error": "In our tests on 61 crystals, our DFT code and VASP agreed within 0.05 eV on a centre and 1 point on a share nine times in ten, but another choice of orbitals often changes a share by 10 to 60% of itself, and typically moves a centre by 0.1 eV, or by 0.3 for an early metal's d and 0.7 for a metal's p."}, "notes": ["Our DFT code projects the states on free atoms' orbitals, made orthogonal by Löwdin's method, and our own script averages over energy, so counts and shares are approximate.", "A shell's centre is the mean energy of the middle 80% of its filled states, over all its element's atoms, and its marks are the means around their 10% and 90% points. Its count includes its share of the bonds, so a formally empty shell has one too.", "Energies are from the Fermi level, and states are counted down to −12 eV, or −17 for Nb 4d and Al 3p. A shell may have gaps between its marks, so its centre is a mean and needn't be a level. Weight in a distant band can pull a mark far out, and the centre too.", "Densities of states are of both spins, and are converged to about 5%, except beside narrow peaks and in dips. Those at the Fermi level are averaged over about 0.1 eV, so beside a steep edge they take in its tail.", "The rest of the states lies in shells that aren't named, such as most elements' outer s, or in no orbital, as between the atoms. Most metals' empty p shells aren't projected on, so their neighbours' counts and shares take in part of that weight.", "These states are calculated without spin–orbit coupling, which would split Ir 5d.", "The remaining notes are on the crystal's structure and ground state.", "r²SCAN can give a metal moments that are too large, or that the real one lacks, and can choose the wrong order."], "values": {"filled_shells": {"Nb 4d": {"electrons_per_atom": 4.3, "centre_eV": -3.42, "lower_mark_eV": -6.2, "upper_mark_eV": -0.7}, "Ni 3d": {"electrons_per_atom": 8.8, "centre_eV": -2.48, "lower_mark_eV": -4.2, "upper_mark_eV": -1.2}, "Ir 5d": {"electrons_per_atom": 8.0, "centre_eV": -3.79, "lower_mark_eV": -5.6, "upper_mark_eV": -1.7}, "Al 3p": {"electrons_per_atom": 2.4, "centre_eV": -4.03, "lower_mark_eV": -6.7, "upper_mark_eV": -1.0}}, "states_at_the_fermi_level_per_eV_per_atom": 0.13, "mean_states_per_eV_per_atom_in_ranges_from_the_fermi_level": {"−1.5 to 0 eV": 0.53, "−0.3 to 0 eV": 0.26, "0 to 0.3 eV": 0.13, "0 to 1.5 eV": 0.71}, "shares_at_the_fermi_level_percent": {"Ni 3d": 34, "Nb 4d": 34, "Al 3p": 13, "Ir 5d": 13, "the rest": 6}, "states_at_the_fermi_level_per_eV_per_atom_of_its_element": {"Nb 4d": 0.18, "Ni 3d": 0.18, "Ir 5d": 0.067, "Al 3p": 0.067}}, "structure": {"cell": {"a": 4.077, "c": 6.885}, "sites": [["Nb", "2a", 0, 0, 0], ["Ni", "2c", 0, 0.5, 0.25], ["Ir", "2d", 0, 0.5, 0.75], ["Al", "2b", 0, 0, 0.5]], "relaxed_in": "r²SCAN", "starting_structure": "a calculated one from the Alexandria database"}, "ground_state": {"method": "r²SCAN", "program": "our DFT code", "energy_above_hull_meV_per_atom": 56, "magnetic_order": "ferromagnetic"}, "notes_on_the_results": {"notes": ["Within 1.5 eV of the Fermi level the density of states, per eV and atom and averaged over about 0.1 eV, is highest (1.15) at +1.15 eV. Within 1.5 eV of the Fermi level it is lowest (0.095) at +0.10 eV."]}, "run_times": {"this_property": ["Our DFT code, r²SCAN single point with density of states (4 atoms, 10×10×10 k-mesh, 19×19×19 k-mesh for the density of states, spin-polarised): 27 s on 16 vCPUs (AMD EPYC)."]}}